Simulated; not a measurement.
{"formula": "Y2MgIr4Sn3", "space_group": "P-4m2", "property": "Mössbauer parameters", "of": {"nucleus": "119Sn"}, "method": {"name": "r²SCAN", "program": "dft", "known_error": "In our tests its isomer shifts missed 27 measured ones by 0.12 mm/s on average, and its splittings were typically a quarter off, and too large for tin(II)."}, "notes": ["The parameters are for atoms at rest. Velocities are for the γ ray of 23.87 keV. The splitting has the sign of eQVzz, for the excited level's tabulated quadrupole moment Q of −132 mb (Stone, IAEA, INDC(NDS)-0833, 2021). A site's number counts its element's sites in the structure's order.", "The isomer shift is against CaSnO₃ or SnO₂, from the density at the nucleus by a straight line that is fitted to the measured shifts of 27 sites. How well it ranks similar crystals hasn't been tested.", "Spin–orbit coupling is left out, which can move the gradients at and beside Ir and Sn. In our tests it moved some heavy elements' by next to nothing, and Bi's in Bi₂Se₃ by over half."], "values": {"sites": {"Sn1": {"isomer_shift_mm_per_s": 1.5, "quadrupole_splitting_mm_per_s": 0.21, "Vzz_1e21_V_per_m2": -2.5, "asymmetry": 0, "Vzz_axis": "along c"}, "Sn2": {"isomer_shift_mm_per_s": 1.42, "quadrupole_splitting_mm_per_s": 0.67, "Vzz_1e21_V_per_m2": -8.03, "asymmetry": 0.03, "Vzz_axis": "along c (towards a neighbouring Ir)"}}, "mean_isomer_shift_mm_per_s": 1.45}, "structure": {"cell": {"a": 4.234, "c": 11.443}, "sites": [["Y", "2g", 0, 0.5, 0.2524], ["Mg", "1a", 0, 0, 0], ["Ir", "1c", 0.5, 0.5, 0.5], ["Ir", "1d", 0, 0, 0.5], ["Ir", "2g", 0, 0.5, 0.8562], ["Sn", "1b", 0.5, 0.5, 0], ["Sn", "2g", 0, 0.5, 0.6313]], "relaxed_in": "r²SCAN", "starting_structure": "a guess, made by putting other elements into a known structure and scaling its cell"}, "ground_state": {"method": "r²SCAN", "program": "dft", "energy_above_hull_meV_per_atom": 120, "magnetic_order": "none"}, "notes_on_the_results": {"notes": ["At Sn1, a coarser mesh of k-points changes the quadrupole splitting by 0.01 mm/s.", "By Löwdin's projections, Sn1's valence shell holds 1.45 s and 3.12 p electrons, of which the p orbital along the axis of Vzz holds 1.03 electrons, and the two across it 1.05 each on average; Sn2's valence shell holds 1.34 s and 2.98 p electrons, of which the p orbital along the axis of Vzz holds 1.01 electrons, and the two across it 0.99 each on average. These counts move charge from anions to cations, so they compare only between sites with like neighbours, and to about 0.03 electron. In our tests an imbalance of under 0.2 electron followed the gradient poorly. In a few test crystals an s electron was worth about +3.6 mm/s of shift, and a p electron −0.4."]}, "run_times": {"this_property": ["r²SCAN single point with electric field gradients, 2 runs (10 atoms): 20 s (968 k-points) and 30 s (1,960 k-points) on 16 vCPUs (AMD EPYC).", "r²SCAN single point (10 atoms, 384 k-points): 30 s on 4 vCPUs (AMD EPYC).", "Together these used 15 vCPU-minutes."]}}